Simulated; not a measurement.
{"material": "amorphous LaTaO₄ on monolayer MoSe₂", "family": "amorphous insulators on monolayer channels", "design": {"channel": "MoSe2", "host": "La", "guest": "Ta", "share": 0.5, "nitrogen": 0}, "what": "one cell of amorphous LaTaO₄", "formula": "La16Ta16O64", "method": "Quenched from the melt with the learned potential PET-MAD, which also gave the vibrations, and relaxed with its cell in r²SCAN (our DFT code). The gap with vibrations is from one snapshot, so its difference from the gap at rest is noisy. A gap is at Γ. It passes over one filled level for every 20 anions, and up to as many empty ones that are spread over fewer than ten atoms. The optical permittivity is from r²SCAN in VASP.", "check_against_measurements": {"summary": "This method failed its check, against 20 barriers for holes by photoemission on MoS₂ and WS₂ of one or more layers. A change of insulator was 1.31 eV off (root mean square), where 0.5 was allowed and predicting no change gives 1.28. The values were 1.0 eV off, and the worst, one each of TiO₂ and ZnO, 2.5 eV. Three changes of channel on silica were 0.95 eV off, against 0.57. Six conduction edges by internal photoemission were from 0.4 eV too low to 1.4 eV too high. These figures are from before hydrogen was tethered to the anions in the melt. The channel's gap, which the barrier for electrons subtracts, is unchecked, as are the density, the permittivity and the bonds.", "properties": {}}, "caveats": ["By our own rule, a cell is partly crystallised if its cations' strongest Bragg peak is over half a perfect crystal's. Glassy ones have 0.15 to 0.4 of it, and some lie between.", "The hybrid's gaps of these glasses can miss those of real films by about 2 eV either way. Silica's is 9.9 eV against a measured 8.9 (Afanas'ev and Stesmans, 2000)."], "quench_ps": 14.1, "partly_crystallised": false, "density_g_cm3": 6.99, "optical_permittivity_zz": 3.919, "gap_ev": {"r2scan": 4.052, "hse06": 5.102, "dielectric_dependent_pbe0": 5.915, "dielectric_dependent_pbe0_with_vibrations": 5.883}, "cations": {"La": {"anions_around": 7.312, "median_bond_angstrom": 2.524}, "Ta": {"anions_around": 5.688, "median_bond_angstrom": 1.961}}, "largest_force_left_ev_angstrom": 0.024, "structure_from_learned_potential": {"lattice_angstrom": [[11.316, 0.0, 0.0], [0.0, 11.316, 0.0], [0.0, 0.0, 11.316]], "sites_fractional": [["O", 0.1306, 0.3026, 0.1723], ["O", 0.904, 0.8397, 0.144], ["La", 0.486, 0.7896, 0.3015], ["La", 0.062, 0.7028, 0.0865], ["O", 0.567, 0.495, 0.3338], ["O", 0.1287, 0.9125, 0.0427], ["O", 0.7449, 0.9149, 0.9886], ["O", 0.0062, 0.633, 0.2676], ["Ta", 0.3391, 0.1219, 0.9225], ["La", 0.4543, 0.66, 0.6287], ["O", 0.786, 0.7897, 0.5635], ["Ta", 0.2063, 0.9526, 0.4651], ["O", 0.3435, 0.0866, 0.48], ["La", 0.2244, 0.8594, 0.8268], ["O", 0.1741, 0.3475, 0.9123], ["O", 0.6762, 0.272, 0.3437], ["La", 0.5032, 0.14, 0.2282], ["O", 0.0967, 0.4297, 0.4155], ["O", 0.9283, 0.2598, 0.386], ["O", 0.1729, 0.6961, 0.641], ["Ta", 0.8659, 0.8978, 0.7055], ["O", 0.7263, 0.3428, 0.574], ["O", 0.3631, 0.3546, 0.0734], ["Ta", 0.4039, 0.49, 0.2821], ["Ta", 0.476, 0.9993, 0.5336], ["O", 0.1107, 0.0953, 0.4779], ["La", 0.5759, 0.8755, 0.845], ["O", 0.6603, 0.6874, 0.7493], ["O", 0.4469, 0.6104, 0.1612], ["O", 0.7292, 0.9799, 0.7449], ["O", 0.692, 0.7932, 0.2493], ["O", 0.9346, 0.9725, 0.5824], ["La", 0.8808, 0.876, 0.3756], ["Ta", 0.7764, 0.6383, 0.6343], ["Ta", 0.4084, 0.6586, 0.9935], ["O", 0.6466, 0.3259, 0.8797], ["O", 0.1993, 0.2845, 0.6352], ["La", 0.9606, 0.37, 0.8847], ["O", 0.3473, 0.4917, 0.695], ["O", 0.8398, 0.5129, 0.7523], ["Ta", 0.7437, 0.2576, 0.0529], ["Ta", 0.0471, 0.6363, 0.7199], ["La", 0.9384, 0.0167, 0.0398], ["Ta", 0.2506, 0.3786, 0.7544], ["O", 0.8795, 0.2491, 0.1521], ["O", 0.2056, 0.9438, 0.6354], ["O", 0.9, 0.735, 0.7495], ["O", 0.5018, 0.1647, 0.9905], ["O", 0.2173, 0.0161, 0.289], ["O", 0.2394, 0.5064, 0.2219], ["O", 0.8214, 0.4814, 0.3922], ["O", 0.3777, 0.2799, 0.8365], ["O", 0.412, 0.7174, 0.8259], ["O", 0.0931, 0.4725, 0.737], ["Ta", 0.2604, 0.9249, 0.1557], ["La", 0.7135, 0.1961, 0.7189], ["O", 0.2937, 0.0923, 0.0759], ["O", 0.8224, 0.1781, 0.9295], ["Ta", 0.681, 0.415, 0.4298], ["O", 0.9293, 0.0413, 0.2482], ["O", 0.4985, 0.8645, 0.6388], ["O", 0.829, 0.6533, 0.0343], ["O", 0.649, 0.567, 0.5485], ["O", 0.2312, 0.7793, 0.2289], ["O", 0.5528, 0.1137, 0.6204], ["O", 0.0921, 0.6993, 0.8671], ["O", 0.0487, 0.4911, 0.0499], ["O", 0.3497, 0.8517, 0.4549], ["O", 0.8132, 0.4118, 0.0245], ["O", 0.5951, 0.3401, 0.1068], ["O", 0.3378, 0.8065, 0.021], ["O", 0.2695, 0.5707, 0.9955], ["O", 0.192, 0.0947, 0.8519], ["O", 0.3995, 0.9855, 0.8577], ["O", 0.7772, 0.0486, 0.4212], ["La", 0.074, 0.1062, 0.6788], ["Ta", 0.7486, 0.7856, 0.0926], ["O", 0.5944, 0.726, 0.0068], ["O", 0.6992, 0.1267, 0.1636], ["O", 0.9754, 0.9572, 0.8168], ["La", 0.7002, 0.5503, 0.9115], ["O", 0.3691, 0.5904, 0.4091], ["La", 0.1527, 0.6406, 0.4023], ["La", 0.194, 0.2436, 0.371], ["Ta", 0.4976, 0.3396, 0.9678], ["La", 0.9561, 0.4338, 0.2368], ["O", 0.926, 0.254, 0.7144], ["O", 0.4935, 0.5066, 0.9294], ["O", 0.948, 0.605, 0.5717], ["O", 0.4312, 0.9417, 0.1857], ["La", 0.9517, 0.3883, 0.5551], ["O", 0.5507, 0.9814, 0.3898], ["O", 0.3889, 0.3256, 0.3166], ["Ta", 0.8228, 0.1555, 0.3101], ["Ta", 0.2014, 0.4163, 0.0759], ["O", 0.0869, 0.8425, 0.4269]]}, "structure_after_r2scan": {"lattice_angstrom": [[11.461, -0.046, -0.272], [-0.046, 11.471, -0.056], [-0.272, -0.056, 11.105]], "sites_fractional": [["O", 0.138, 0.311, 0.1743], ["O", 0.9033, 0.841, 0.1452], ["La", 0.491, 0.7906, 0.3066], ["La", 0.0546, 0.7081, 0.0867], ["O", 0.5704, 0.4935, 0.3234], ["O", 0.1259, 0.9155, 0.0399], ["O", 0.7441, 0.9121, 0.9847], ["O", 0.0108, 0.6277, 0.2668], ["Ta", 0.3462, 0.1198, 0.923], ["La", 0.4614, 0.6438, 0.6339], ["O", 0.7855, 0.7831, 0.5642], ["Ta", 0.2016, 0.9561, 0.4575], ["O", 0.3425, 0.0921, 0.4794], ["La", 0.2274, 0.8607, 0.8249], ["O", 0.1723, 0.3436, 0.9146], ["O", 0.6734, 0.2674, 0.3406], ["La", 0.5015, 0.1367, 0.2303], ["O", 0.1006, 0.4331, 0.4185], ["O", 0.9299, 0.2594, 0.3864], ["O", 0.165, 0.6994, 0.6387], ["Ta", 0.8685, 0.8921, 0.7034], ["O", 0.7257, 0.3396, 0.5727], ["O", 0.3736, 0.3756, 0.088], ["Ta", 0.4062, 0.4919, 0.2813], ["Ta", 0.4658, 0.9938, 0.536], ["O", 0.1087, 0.0951, 0.4724], ["La", 0.578, 0.8761, 0.8324], ["O", 0.6609, 0.6817, 0.751], ["O", 0.4465, 0.6202, 0.1628], ["O", 0.7369, 0.9756, 0.7382], ["O", 0.693, 0.8028, 0.2519], ["O", 0.9401, 0.9609, 0.5796], ["La", 0.8792, 0.8811, 0.3769], ["Ta", 0.7767, 0.6337, 0.6385], ["Ta", 0.4078, 0.6605, 0.9911], ["O", 0.6374, 0.3233, 0.8782], ["O", 0.1871, 0.285, 0.6333], ["La", 0.9588, 0.368, 0.8824], ["O", 0.3386, 0.4872, 0.6921], ["O", 0.8365, 0.511, 0.7604], ["Ta", 0.7397, 0.2579, 0.0464], ["Ta", 0.0484, 0.6372, 0.7218], ["La", 0.932, 0.0156, 0.0381], ["Ta", 0.2443, 0.3787, 0.7561], ["O", 0.8777, 0.2444, 0.1502], ["O", 0.2115, 0.9476, 0.6308], ["O", 0.9028, 0.7327, 0.7557], ["O", 0.4996, 0.176, 0.0036], ["O", 0.2134, 0.0175, 0.2829], ["O", 0.2419, 0.5186, 0.222], ["O", 0.822, 0.4716, 0.3855], ["O", 0.3721, 0.2828, 0.8417], ["O", 0.4118, 0.7206, 0.8227], ["O", 0.0927, 0.4753, 0.7398], ["Ta", 0.2591, 0.9227, 0.1543], ["La", 0.7117, 0.1911, 0.714], ["O", 0.3021, 0.0899, 0.0768], ["O", 0.8129, 0.1747, 0.9223], ["Ta", 0.6824, 0.4123, 0.4243], ["O", 0.9196, 0.0411, 0.249], ["O", 0.4986, 0.8478, 0.6262], ["O", 0.823, 0.6519, 0.0458], ["O", 0.6533, 0.5594, 0.5451], ["O", 0.2259, 0.7806, 0.2274], ["O", 0.54, 0.0915, 0.6526], ["O", 0.0989, 0.7035, 0.8704], ["O", 0.0538, 0.4956, 0.0462], ["O", 0.3471, 0.8648, 0.4457], ["O", 0.8202, 0.4065, 0.0214], ["O", 0.6077, 0.3553, 0.1035], ["O", 0.3311, 0.8023, 0.0206], ["O", 0.2757, 0.5645, 0.9827], ["O", 0.2005, 0.0892, 0.846], ["O", 0.4071, 0.9831, 0.8657], ["O", 0.7786, 0.0542, 0.4244], ["La", 0.0713, 0.1022, 0.676], ["Ta", 0.745, 0.7868, 0.0936], ["O", 0.5933, 0.7283, 0.007], ["O", 0.6947, 0.1308, 0.159], ["O", 0.9783, 0.9582, 0.8182], ["La", 0.6994, 0.5464, 0.9178], ["O", 0.3812, 0.5943, 0.4129], ["La", 0.1606, 0.6423, 0.4009], ["La", 0.1997, 0.2509, 0.3822], ["Ta", 0.4953, 0.3485, 0.9715], ["La", 0.9605, 0.4318, 0.2321], ["O", 0.9277, 0.2487, 0.7119], ["O", 0.4937, 0.5104, 0.9245], ["O", 0.9396, 0.5985, 0.5772], ["O", 0.4301, 0.9387, 0.1916], ["La", 0.9549, 0.3866, 0.5539], ["O", 0.5506, 0.9912, 0.4004], ["O", 0.3871, 0.3339, 0.3282], ["Ta", 0.8197, 0.1569, 0.3092], ["Ta", 0.2045, 0.423, 0.0757], ["O", 0.0862, 0.8426, 0.4202]]}, "run_times": ["r²SCAN and HSE06 on the channel in our DFT code, 2 runs (3 to 12 atoms): 10 to 58 s each on 16 vCPUs (AMD EPYC).", "melt, quench and vibrations of the glass with PET-MAD, 6 runs (96 atoms): 707 to 2,110 s each on 4 vCPUs (AMD EPYC, Intel Xeon).", "r²SCAN relaxation of the glass in our DFT code, 6 runs (96 atoms): 249 to 568 s each on 16 vCPUs (AMD EPYC).", "levels of the glass in our DFT code, once with HSE06 and twice with dielectric-dependent PBE0, 6 runs (96 atoms): 239 to 573 s each on 16 vCPUs (AMD EPYC, Intel Xeon).", "melt and quench of the film with PET-MAD, 16 runs (126 atoms): 955 to 2,095 s each on 4 vCPUs (AMD EPYC, Intel Xeon).", "relaxation of the sheet on the film with PET-MAD and D3, 16 runs (162 atoms): 455 to 770 s each on 4 vCPUs (AMD EPYC).", "r²SCAN+rVV10 relaxation of the stack in our DFT code, 15 runs (162 atoms): 79 to 463 s each on 16 vCPUs (AMD EPYC, Intel Xeon).", "r²SCAN+rVV10 relaxation of the stack in our DFT code, with no result as it stopped with an error, 2 runs: 568 to 605 s each on 16 vCPUs (AMD EPYC)."]}